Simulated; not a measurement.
{"formula": "Rb4MnF6", "space_group": "R-3c", "property": "magnetic ordering temperature, exchange couplings and magnons", "method": {"name": "r²SCAN+U (U = 1.7 eV on Mn) fit to collinear orders' energies, with a classical Monte Carlo", "program": "The DFT code and UppASD 6.0.2", "known_error": "On oxides and fluorides with a U it was mostly too low, and came within a quarter of the measured ordering temperature for 7 of 9 in our first test but only 1 of 11 in a second, where it gave 0.1 to 2 times the measured one, and it was far too high for a ferromagnetic iodide."}, "notes": ["These values belong to the calculated collinear order, which may well not be the real one, and another order would have others.", "The couplings are from the energies of collinear orders, with the relaxed crystal held. 10 runs were made, in cells of up to 44 atoms. The k-meshes have 12 to 27 points.", "The remaining notes are on the crystal's structure and ground state.", "In our tests on five chlorides and bromides, the gap in r²SCAN with a U was up to 1.5 eV too narrow. We have tested no fluoride, whose gap may be several eV too narrow.", "r²SCAN+U can choose the wrong magnetic order, or give one to a crystal that really has none."], "caution": "The crystal's structure or ground state is in some doubt; see the notes after the results.", "structure": {"cell": {"a": 10.542, "c": 13.329}, "sites": [["Rb", "6a", 0, 0, 0.25], ["Rb", "18e", 0.3645, 0, 0.25], ["Mn", "6b", 0, 0, 0], ["F", "36f", 0.0214, 0.1752, 0.4067]], "relaxed_in": "r²SCAN+U (U = 1.7 eV on Mn)", "starting_structure": "a calculated one from the Alexandria database"}, "values": {"curie_temperature_K": null}, "ground_state": {"method": "r²SCAN+U", "program": "dft", "energy_above_hull_meV_per_atom": 16, "magnetic_order": "ferromagnetic", "kind_of_order_is_decided_in_this_method": false}, "notes_on_the_results": {"notes": ["They are fitted to E = −Σ J e·e over pairs of unit vectors, so a positive J favours parallel spins. There are 3 couplings, out to 7.5 Å, which take in those of longer bonds. The fit misses the energies by 0.00 meV per spin, where those energies span 0.04 meV per spin. The spins are Mn 5.0 μB, by the orders' net moments.", "No coupling reaches 0.01 meV, so its spins are as good as free, and there are no values.", "The remaining notes are on the crystal's structure and ground state.", "The magnetic order is undecided, since the lowest states are too close to rank with confidence.", "The gap depends on the order: in r²SCAN+U and on the same k-points, another state, with opposed spins and no net moment, has a gap that is 0.10 eV wider."]}, "run_times": {"this_property": ["r²SCAN+U single point, 2 runs (22 atoms, 3×3×3 k-mesh, spin-polarised): 16 to 17 s each on 4 vCPUs (Intel Xeon).", "r²SCAN+U single point, 8 runs (44 atoms, spin-polarised): from 6 s to 22 s (both of those: 16 k-points) on 16 vCPUs, summing to 1.9 min.", "Together these used 33 vCPU-minutes."]}}